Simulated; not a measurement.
{"formula": "K2SrP4O12", "space_group": "I-4", "property": "large polarons", "method": {"name": "r²SCAN, by Fröhlich's model and Feynman's solution of it, from the band masses, the Born charges and the vibrations at Γ", "program": "dft", "known_error": "In our tests on six simple semiconductors and halides, the electrons' coupling lay within 20% of the value that follows from measurements in five (listed by Devreese, arXiv:cond-mat/0004497) and was half of it in CuCl (whose measured phonon we took from memory), and holes, edges of d or f bands and compounds of Pb, Bi or Po weren't tested."}, "notes": ["Masses are in electron masses, at the polar phonons' energy from each band edge, and α is the Fröhlich coupling. The model leaves out short-range forces, which can trap a carrier whatever its α.", "Here k is in the reciprocal vectors of the cell that is given.", "The remaining notes are on the crystal's structure and ground state.", "The gap in r²SCAN is typically 20 to 30% too narrow, by our tests."], "structure": {"cell": {"a": 7.441, "c": 10.166}, "sites": [["K", "4e", 0, 0, 0.1738], ["Sr", "2c", 0, 0.5, 0.25], ["P", "8g", 0.1585, 0.2193, 0.5338], ["O", "8g", 0.0535, 0.8045, 0.565], ["O", "8g", 0.1135, 0.6926, 0.0416], ["O", "8g", 0.1888, 0.752, 0.337]], "relaxed_in": "r²SCAN", "starting_structure": "a measured one from the Crystallography Open Database"}, "values": {"electron_frohlich_coupling": 3.58, "electron_polaron_binding_meV": 169, "electron_polaron_mass_m_e": 1.2, "hole_frohlich_coupling": 17.8, "hole_polaron_binding_meV": null, "hole_polaron_mass_m_e": null, "mean_longitudinal_polar_phonon_meV": 45}, "ground_state": {"method": "r²SCAN", "program": "dft", "energy_above_hull_meV_per_atom": 0, "magnetic_order": "none"}, "notes_on_the_results": {"notes": ["ε∞ is 2.35 and ε₀ is 5.89, and 1/ε∞ − 1/ε₀, as a mean over directions, is 0.256. The longitudinal polar modes that screen most lie between 18 and 161 meV. One mean stands for them only roughly.", "Electrons, at Γ: the conductivity mass is 0.54, and α uses ⟨√m⟩² = 0.53. Summed over the polar modes, α is 3.58, and with a mean phonon of 45 meV the length √(ħ/2mω) is 12.6 Å. The polaron is bound by 169 meV, and its mass is 1.2.", "Holes, at the zone-boundary point k = (0.5, 0.5, 0.5): the conductivity mass is 14, and α uses ⟨√m⟩² = 13. Summed over the polar modes, α is 17.81, and with a mean phonon of 46 meV the length √(ħ/2mω) is 2.5 Å. The polaron is bound by 1670 meV, and its mass is 44000. With the band's anisotropy, the coupling adds to the polaron's mass, to first order, as α = 26.74 would in a round band. By direction and band, the masses run from about 3.1 to 47 or more, so one mass stands for them only roughly. The polaron's binding and mass count as no value, since so strongly coupled a carrier may well trap itself and hop, which a large polaron's model doesn't describe. Many carriers would lie further from the edge than the band was followed, so the conductivity mass and the polaron's mass are rough.", "Each band within 0.12 eV of an edge is calculated out to 0.4 Å⁻¹ from it, and interpolated smoothly between the calculated directions. The conductivity mass is from the carriers' mean squared speed in those bands, by Boltzmann's weights. Their kT is set to two fifths of the phonons' energy, so that a parabolic band's current would be carried at that energy.", "For the coupling and the range of masses, a band is taken as a parabola in each direction, which understates α and the polaron's mass where it flattens further out. Where it doesn't reach the phonons' energy, the parabola is fitted where it comes nearest to that, and is rough. In the coupling, a split-off band counts by its Boltzmann factor at 300 K, or is left out if it's over 0.04 eV away and flat in some direction. A polaron's mass is the conductivity mass times the factor that Feynman's whole solution gives for the ellipsoid that best fits its band."]}, "run_times": {"this_property": ["r²SCAN DFPT Γ-point phonons, permittivity and Born charges with their ground state (19 atoms, 45 k-points, further k-points of its own for the field's response): 44 s on 16 vCPUs (AMD EPYC).", "r²SCAN single point with band energies, 2 runs (19 atoms, 45 k-points): 9 s (bands at 49 k-points) and 18 s (bands at 98 k-points) on 16 vCPUs (AMD EPYC).", "Together these used 19 vCPU-minutes."]}}